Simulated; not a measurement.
{"formula": "SrIrB", "space_group": "Cmce", "property": "electric field gradients and quadrupole couplings", "method": {"name": "r²SCAN", "program": "dft", "known_error": "These runs use's own PAW data, which differ from the ground state's."}, "notes": ["The gradients are for atoms at rest. Vzz is the tensor's principal value of largest size. A coupling is the size of eQVzz/h, for the isotope's tabulated quadrupole moment Q (Stone, IAEA, INDC(NDS)-0833, 2021).", "Spin–orbit coupling is left out, which can move the gradients at and beside Ir. In our tests it moved some heavy elements' by next to nothing, and Bi's in Bi₂Se₃ by over half."], "caution": "Some of these results are doubtful; see the notes after them.", "structure": {"cell": {"a": 9.496, "b": 7.079, "c": 7.041}, "sites": [["Sr", "8d", 0.1886, 0, 0], ["Ir", "8f", 0, 0.1384, 0.3632], ["B", "8f", 0, 0.1547, 0.6575]], "relaxed_in": "r²SCAN", "starting_structure": "a guess, made by putting other elements into another crystal's structure, and relaxing or resizing it with learned potentials"}, "values": {"sites": {"Sr": {"Vzz_1e21_V_per_m2": -6.4, "asymmetry": 0.32, "isotope": "87Sr", "quadrupole_coupling_size_MHz": 47.2, "highest_NQR_line_MHz": 7.81}, "Ir": {"Vzz_1e21_V_per_m2": -56.2, "asymmetry": 0.21, "Vzz_axis": "towards a neighbouring B", "isotope": "191Ir", "quadrupole_coupling_size_MHz": 1109, "highest_NQR_line_MHz": 559}, "B": {"Vzz_1e21_V_per_m2": -1.87, "asymmetry": 0.99, "isotope": "11B", "quadrupole_coupling_size_MHz": 1.84, "highest_NQR_line_MHz": 1.06}}}, "ground_state": {"method": "r²SCAN", "program": "dft", "energy_above_hull_meV_per_atom": null, "magnetic_order": "none"}, "notes_on_the_results": {"notes": ["By Löwdin's projections in the DFT code, Ir's d orbitals hold 7.96 electrons, and dxy + dx²−y² − (dxz + dyz)/2 − dz² is +0.32, with z along the axis of Vzz. These counts move charge from anions to cations, so they compare only between sites with like neighbours, and to about 0.03 electron. A positive imbalance makes Vzz more positive, but uneven p orbitals, which aren't counted, often outweigh it.", "The gradient at Ir is less sure than the known error says.", "At Sr and B, a coarser mesh of k-points may change the gradient by up to a quarter, or by 0.04 × 10²¹ V/m² where it is small.", "Where the asymmetry is near 1, Vzz's sign and axis say little.", "The remaining notes are on the crystal's structure and ground state.", "We don't give the energy above the hull, which is in doubt."]}, "run_times": {"this_property": ["r²SCAN single point with electric field gradients (12 atoms, 810 k-points): 1.9 min on 4 vCPUs (Intel Xeon).", "r²SCAN single point with electric field gradients on a coarser k-mesh as a check (12 atoms, 392 k-points): 59 s on 4 vCPUs (Intel Xeon).", "r²SCAN single point (12 atoms, 392 k-points): 12 s on 16 vCPUs (AMD EPYC).", "Together these used 15 vCPU-minutes."]}}